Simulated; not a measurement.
{"formula": "BaSn2O3", "space_group": "C2/c", "property": "point defect", "of": {"defect": "Sb on Sn's site"}, "method": {"name": "DD-RSH-CAM supercell at one k-point, with the atoms held where r²SCAN left them after a search in PBEsol, and corrected for its size", "program": "VASP 6.6.1, with our DFT code for the band gap and the permittivities, and pydefect 0.10.1 for the correction", "known_error": "Seventeen donors' levels were 0.19 eV from measured ones on average, but the six deeper than 0.1 eV were 0.4 off and the worst 1.7."}, "notes": ["Charges from +1 to −1 were calculated, in a supercell of 48 atoms whose images lie 10.2 Å apart. There, at one mean-value k-point, away from Γ, VASP relaxed twelve defect structures with PBEsol, and then, with r²SCAN, the best at each charge that the defect held. A relaxation stops, often at its first step in the second functional, once it is predicted to gain under 4 meV more in the first or 8 meV in the second, and that gain is counted. One that runs out of steps may have up to 50 meV left. The size correction (after Kumagai and Oba) uses a static permittivity of 11 to 32 by axis. Of two sites it is on the one that is lowest at a charge of +1, by 0.01 eV in PBEsol. Its other charges were started only there, and on another site its levels may differ.", "VASP then ran DD-RSH-CAM on four of the defect's structures and on the perfect cell, with the atoms held. Those are the states that were stable in r²SCAN or might become so, and the hybrid hasn't tested any other charge. The valence-band top is the perfect cell's highest level, moved by r²SCAN's step from its k-point to the true top, and the gap of 2.1 eV is DD-RSH-CAM's by our DFT code. These values leave out spin–orbit coupling, which hardly changes the ground state's gap. DD-RSH-CAM's share of exact exchange falls from 100% at short range to 18% at long range, which is the inverse of the crystal's electronic permittivity, and is half way between at 0.4 Å.", "No charge more positive than +1 was calculated, so this Sb was never pentavalent, and a level may be missing low in the gap. Only the nearest neighbours are listed, so longer bonds may be left out.", "In our tests on nine oxides of Zn, Cd or main-group metals, DD-RSH-CAM's gap was always wider than the measured one, by 0.7 eV on average. So this gap may be too wide, and levels may lie nearer one edge or both than is given.", "The remaining notes are on the crystal's structure and ground state.", "The gap in r²SCAN is typically 20 to 30% too narrow, by our tests."], "caution": "Some of these results are doubtful; see the notes after them.", "structure": {"cell": {"a": 5.69, "b": 10.822, "c": 8.15, "beta": 90.79}, "sites": [["Ba", "4e", 0, 0.0126, 0.25], ["Sn", "8f", 0.0063, 0.3238, 0.5065], ["O", "4e", 0, 0.6283, 0.25], ["O", "8f", 0.1341, 0.1419, 0.5191]], "relaxed_in": "r²SCAN", "starting_structure": "a calculated one from the Open Quantum Materials Database"}, "values": {"host_band_gap_eV": 2.11, "stable_charges": [1, 0], "further_charges_may_be_stable": true, "transition_levels": [{"charges": "+1/0", "above_valence_band_eV": 1.65, "below_conduction_band_eV": 0.46}]}, "ground_state": {"method": "r²SCAN", "program": "our DFT code", "energy_above_hull_meV_per_atom": 83, "magnetic_order": "none"}, "notes_on_the_results": {"notes": ["A charge of −1 isn't counted, since its last carriers may belong to the host, and stay near the defect only in so small a cell. But it may be a real state of the defect.", "As the Fermi level rises through the gap, the defect's charge seems to go from +1 to 0, then −1. (+1/0) lies 1.65 eV above the valence-band top and 0.46 eV below the conduction-band bottom. (0/−1) isn't settled, and came out 1.91 eV above the valence-band top and 0.20 eV below the conduction-band bottom.", "Counting from the valence-band top, the study from r²SCAN's energies, in HSE06's gap of 1.7 eV, has (+1/0) at 1.20 eV. That puts (+1/0) 0.53 eV below HSE06's conduction-band bottom.", "At a charge of +1, it has 3 O at 1.96 to 1.99 Å, where Sn had 3 O at 2.05 to 2.10 Å. At a charge of 0, with one unpaired electron and 38% of the atoms' spin on one Sb and one Sn, it has 3 O at 1.98 to 2.03 Å, where Sn had 3 O at 2.05 to 2.10 Å. At a charge of −1, it has 3 O at 1.99 to 2.08 Å, where Sn had 3 O at 2.05 to 2.10 Å.", "At a charge of +1, DD-RSH-CAM leaves a force of 1.9 eV/Å, net of any in the perfect cell, on an atom, so that state might gain up to some tenths of an eV by relaxing.", "The remaining notes are on the crystal's structure and ground state.", "The crystal's relaxation began in space group P-1 with 12 atoms in the primitive cell, and ended within 0.03 Å of the higher symmetry of space group C2/c."]}, "run_times": {"this_property": ["Our DFT code, r²SCAN DFPT permittivity and Born charges with their ground state (12 atoms, 75 k-points, further k-points of its own for the field's response): 46 s on 16 vCPUs (AMD EPYC).", "Our DFT code, RPA@r²SCAN dielectric matrix at one q-point with its ground state (12 atoms, 4 k-points, 1,047 empty bands, 150 eV screening cutoff): 29 s on 16 vCPUs (AMD EPYC).", "Our DFT code, DD-RSH-CAM single point (12 atoms, 75 k-points): 4.9 min on 16 vCPUs (AMD EPYC).", "Our DFT code, DD-RSH-CAM's screened stand-in single point with band energies (12 atoms, 75 k-points, bands at 6 k-points): 7.5 min on 16 vCPUs (AMD EPYC).", "Our DFT code, r²SCAN single point (12 atoms, 48 k-points): 12 s on 4 vCPUs (AMD EPYC).", "Our DFT code, r²SCAN single point (12 atoms, 168 k-points): 12 s on 16 vCPUs (AMD EPYC).", "Our DFT code, HSE06 single point with band energies (12 atoms, 75 k-points, bands at 6 k-points): 6.8 min on 16 vCPUs (AMD EPYC).", "Our DFT code, r²SCAN single point with band energies (12 atoms, 80 k-points, bands at 4 k-points): 19 s on 4 vCPUs (AMD EPYC).", "Our DFT code, r²SCAN DFPT Γ-point phonons, permittivity and Born charges with their ground state (12 atoms, 75 k-points, further k-points of its own for the field's response): 69 s on 16 vCPUs (AMD EPYC).", "Our DFT code, r²SCAN DFPT Γ-point phonons with their ground state (12 atoms, 252 k-points): 1.8 min on 16 vCPUs (AMD EPYC).", "pydefect, finite-size charge corrections, 16 runs: 2 to 4 s each on 4 vCPUs (AMD EPYC), summing to 36 s.", "Its runs, timed or not, include those on the perfect crystal, and the semilocal search for the defect's structures."]}}